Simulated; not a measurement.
{"formula": "Rb3Sc2PuS6", "space_group": "C2/m", "property": "Bader charges", "method": {"name": "r²SCAN+rVV10, with Bader's analysis of the density", "program": "our DFT code", "known_error": "In our tests on over 100 crystals, our DFT code's and VASP's mean charges of an element differed by 0.01 e in the median, and by about 0.3 e at most, in perchlorates, where our DFT code's match a calculation with all the electrons."}, "notes": ["A Bader charge is not an oxidation state: in a salt it's usually smaller, and in an alloy it also counts how the atoms share the space.", "Our own script averages the atoms' charges, and gives any maximum of the density on a bond between two like atoms of a non-metal or metalloid to those atoms.", "The values leave out spin–orbit coupling.", "The remaining notes are on the crystal's structure and ground state.", "A partly filled 5f shell has several states in r²SCAN, and a calculation can end in one that is up to 0.1 eV per atom above the lowest, with another gap and another ranking of the magnetic orders.", "r²SCAN puts the filled 5f levels of plutonium too high and the empty ones too low, so the real gap may be much wider than r²SCAN's.", "With spin–orbit coupling a gap in r²SCAN+rVV10 is usually too narrow, so it needn't be nearer the real one than the gap without.", "r²SCAN+rVV10 can choose the wrong magnetic order, or give one to a crystal that really has none."], "caution": "The crystal's structure or ground state is in some doubt; see the notes after the results.", "structure": {"cell": {"a": 6.813, "b": 11.86, "c": 7.898, "beta": 106.84}, "sites": [["Rb", "2a", 0, 0, 0], ["Rb", "4g", 0, 0.3366, 0], ["Sc", "4h", 0, 0.167, 0.5], ["Pu", "2d", 0, 0.5, 0.5], ["S", "4i", 0.2118, 0, 0.6868], ["S", "8j", 0.2376, 0.3243, 0.688]], "relaxed_in": "r²SCAN+rVV10", "starting_structure": "a calculated one from the Alexandria database"}, "values": {"mean_charges_e": {"Rb": 0.79, "Sc": 1.89, "Pu": 1.83, "S": -1.33}, "mean_basin_volumes_Å3": {"Rb": 26.5, "Sc": 10.5, "Pu": 20.3, "S": 30.8}}, "ground_state": {"method": "r²SCAN+rVV10", "program": "our DFT code", "energy_above_hull_meV_per_atom": 12, "magnetic_order": "ferromagnetic", "kind_of_order_is_decided_in_this_method": false}, "notes_on_the_results": {"notes": ["The remaining notes are on the crystal's structure and ground state.", "The ground state's moments on plutonium are the spins alone, without the orbital moments that spin–orbit coupling brings. The real moments on plutonium, and their order, may be quite different, or they may vanish.", "The magnetic order is undecided, since the lowest states are too close to rank with confidence.", "The gap depends on the order: in r²SCAN+rVV10 and on the same k-points, another state, with opposed spins and no net moment, has a gap that is 0.06 eV wider."]}, "run_times": {"this_property": ["Our DFT code, r²SCAN+rVV10 single point with Bader charges (12 atoms, 180 k-points, spin-polarised): 68 s on 16 vCPUs (Intel Xeon)."]}}